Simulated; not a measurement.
{"film": "amorphous TeO₂", "guest": "Ta", "charge": "+3", "method": "Plane-wave PAW DFT in our DFT code, at Γ, in fixed periodic cells with one added atom of the guest. Many starts were proposed by a learned potential, and r²SCAN found every structure here, with a cutoff of 330 eV, coarse grids and a held total spin. Energies are single points at those structures, with a free spin and the program's search for lower electronic states, in r²SCAN, r²SCAN+rVV10 and PBEsol at 570 eV, and in HSE06 and DD-PBE0 at 510 eV. (The cutoffs are smooth, and the program's warnings quote their upper ends, 10% higher.) Another method may prefer another site, spin or path than r²SCAN's. DD-PBE0 is PBE0 with 1/ε∞ of exact exchange, here 0.22. A full shell with a wide gap was tested for a magnetic state only in r²SCAN. There is no spin–orbit coupling, and no thermal or zero-point term. A cell's highest filled and lowest empty Kohn–Sham levels are given where they lie at the guest, shifted for its images, which can put them outside the gap.", "cells": "The film is modelled by 6 periodic cells, with no surface, which were chosen from 8 for a low energy and a wide gap. First the learned potential PET-MAD-S 1.6 quenched them from the melt at a median rate of about 50 K/ps, with springs to keep hot anions from pairing. r²SCAN, in an earlier build of our DFT code, then aged each by keeping whichever of over 100 local disturbances lowered it, and r²SCAN+rVV10 relaxed it to zero stress. This record uses 2 of them.", "check_against_measurements": "This film and charge haven't been checked. In the method's main check, which it missed, singly charged ions' barriers in SiO₂ and As₂Se₃ were about a quarter too low. Six looser comparisons were from 56% too low to 31% too high, and four disputed or doubtful measurements were missed by factors of 2 to 9.", "known_errors": "Cells' barriers scatter by a median 21% of their mean. A missed chain leaves a barrier too high, and a missed site too low. Searched twice as hard from another seed, 11 barriers under 2.8 eV moved by a mean of 7% (37% at worst). Higher ones are usually too high: 11 moved by a mean of 12% (39% at worst), mostly downwards. The RPA, at r²SCAN's structures, differed from 113 full shells' barriers by a mean of 4%, and VASP's r²SCAN from 14 barriers by 1%. In cells four times as large, 9 barriers at charge +1 moved by a mean of 1.4%, and 3 other saddles weren't found again. Real films have rarer and deeper traps, and other defects, than a few small cells do.", "film_alone": {"atoms_in_a_cell": {"O": 68, "Te": 34}, "density_g_per_cm3": 5.61, "r²SCAN_permittivity_at_Γ_as_a_median_of_three_cells": {"static": 24.56, "optical": 4.49}, "gap_at_Γ_eV": {"r²SCAN": 3.12, "r²SCAN+rVV10": 3.09, "PBEsol": 2.74, "HSE06": 3.91, "DD-PBE0": 4.42}}, "definitions": "A cell's barrier is the highest top on the lowest chain of hops found that takes the guest from its lowest site to a site at least 10 Å away, and counts from the lowest site. The search, in r²SCAN, pulled the guest from the low sites in many directions, ran elastic bands between some of them, converged the saddles that mattered, and relaxed to both sides of each. The other methods were run only at the first site and r²SCAN's one or two highest tops, so they can miss their own highest. It's that atom's own barrier, with no field and no other defect. The charge is the whole cell's, and the barrier has no correction for its images. The film's strain energy is that of its atoms as they stand, with the guest taken away, over the untouched film. Its lasting change compares the last site with the first, each emptied and relaxed. Two of the film's atoms count as bonded up to 0.33 Å over their covalent radii's sum, unless both are Si, Ge, B or P and they share two or more N, O or C neighbours. A bond is listed as broken or made only if their distance also changes by over 0.5 Å, and a metal's contacts with metals, Si or Ge aren't listed.", "this_charge's_mean_energy_over_the_stablest_at_mid-gap_eV": {"r²SCAN": 0.0, "HSE06": 0.13}, "mean_barrier_eV": {"r²SCAN": 5.0, "r²SCAN+rVV10": 4.99, "PBEsol": 4.84, "HSE06": 5.15, "DD-PBE0": 5.09}, "methods_spread_percent_of_r²SCAN's": 6, "methods_agree_on_the_cells'_order": true, "rates": {"about": "log₁₀ of the rate a second of such a move, from each method's mean barrier, with an assumed prefactor of 10¹³ a second, no field, and the film and the charge unchanged. An error of 0.2 eV is 1.5 powers of ten at 400 °C.", "100 °C": {"r²SCAN": -54.5, "r²SCAN+rVV10": -54.4, "PBEsol": -52.4, "HSE06": -56.6, "DD-PBE0": -55.7, "r²SCAN's_slowest_and_fastest_cells": [-63.5, -45.6]}, "400 °C": {"r²SCAN": -24.4, "r²SCAN+rVV10": -24.4, "PBEsol": -23.2, "HSE06": -25.6, "DD-PBE0": -25.1, "r²SCAN's_slowest_and_fastest_cells": [-29.4, -19.5]}}, "by_cell": {"cell 1": {"search": "308 pulls (117 of them drawing together atoms of the film that had lost a bond) and 6 bands met 276 sites and 7 converged saddles, in 21,614 force calls, of which the last 7,774 gained little or nothing.", "barrier_eV": {"r²SCAN": 5.66, "r²SCAN+rVV10": 5.65, "PBEsol": 5.51, "HSE06": 5.75, "DD-PBE0": 5.72}, "r²SCAN": {"lowest_site": {"film's_bonds_changed": {"broken": {"Te–O": 9}, "made": {"Te–O": 10, "Te–Te": 1}}, "neighbours_Å": "O 1.86, O 2.01, O 2.02, O 2.04, O 2.10, O 2.13, O 2.25", "guest's_Bader_charge_e": 3.04, "cell's_moment_μB": 0, "film's_strain_energy_eV": 10.3, "atoms_within_3.6_Å_of_the_guest_xyz": "O 0.44 -1.80 0.22; O -0.85 1.61 -0.85; O 1.96 0.50 0.08; O -1.51 -0.39 1.33; O 0.12 1.26 1.68; O 0.49 -0.06 -2.07; O -1.68 -0.87 -1.21; Te -1.15 0.37 -2.95; Te -1.11 0.76 3.10"}, "highest_top": {"distance_from_the_lowest_site_Å": 5.1, "film's_bonds_changed_since_then": {"broken": {"Te–O": 12, "Te–Te": 1}, "made": {"Te–O": 7}}, "neighbours_Å": "O 1.84, O 1.88, O 1.97, O 2.00, O 2.17, Te 2.93", "guest's_Bader_charge_e": 2.81, "cell's_moment_μB": 0, "film's_strain_energy_eV": 12.09, "atoms_within_3.6_Å_of_the_guest_xyz": "O -1.01 1.18 0.98; O 1.03 1.41 -0.70; O 0.55 -1.46 1.21; O -1.18 -1.55 -0.48; O -1.12 0.37 -1.82; Te 2.80 -0.24 0.82; Te -2.69 -0.62 -1.25; O -1.98 -0.87 2.16; Te -1.14 -2.46 1.60; Te -0.97 1.22 2.97; O 0.47 0.17 3.44; Te 2.21 1.03 -2.61"}, "hops": [{"top_eV": 4.29, "top_is": "the highest point of a pull or a band, as no saddle converged", "neighbours_at_the_top_Å": "O 1.87, O 1.99, O 2.01, O 2.05, O 2.09, O 2.18, O 2.19", "next_site_eV": 0.27, "neighbours_there_Å": "O 1.88, O 1.95, O 2.00, O 2.04, O 2.11, O 2.17, O 2.31", "guest_moves_Å": 0.1, "film's_largest_move_Å": 0.8}, {"top_eV": 4.23, "top_is": "the highest point of a pull or a band, as no saddle converged", "neighbours_at_the_top_Å": "O 1.80, O 1.85, O 1.89, O 2.13", "next_site_eV": 2.86, "neighbours_there_Å": "O 1.81, O 1.83, O 1.85, O 1.96", "guest_moves_Å": 2.1, "film's_largest_move_Å": 1.5, "lesser_sites_passed": 3}, {"top_eV": 5.66, "top_is": "the highest point of a pull or a band, as no saddle converged", "neighbours_at_the_top_Å": "O 1.84, O 1.88, O 1.97, O 2.00, O 2.17, Te 2.93", "next_site_eV": 2.25, "neighbours_there_Å": "O 1.92, O 1.93, O 1.95, O 1.98, O 2.05, O 2.13", "guest_moves_Å": 3.7, "film's_largest_move_Å": 3.3, "lesser_sites_passed": 1}, {"top_eV": 3.49, "neighbours_at_the_top_Å": "O 1.82, O 1.87, O 1.93, O 1.93, O 2.21", "next_site_eV": 1.78, "neighbours_there_Å": "O 1.85, O 1.91, O 1.99, O 1.99, O 2.01, O 2.18", "guest_moves_Å": 2.2, "film's_largest_move_Å": 2.2, "lesser_sites_passed": 2}, {"top_eV": 4.2, "neighbours_at_the_top_Å": "O 1.83, O 1.85, O 1.89, O 2.05, O 2.09, Te 3.10", "next_site_eV": 2.54, "neighbours_there_Å": "O 1.91, O 1.94, O 1.96, O 1.99, O 2.04, O 2.15", "guest_moves_Å": 2.7, "film's_largest_move_Å": 3.3, "lesser_sites_passed": 2}, {"top_eV": 4.46, "neighbours_at_the_top_Å": "O 1.89, O 1.94, O 1.96, O 2.00, O 2.07, O 2.19, O 2.82", "next_site_eV": 4.04, "neighbours_there_Å": "O 1.93, O 1.95, O 1.96, O 2.09, O 2.11, O 2.12, O 2.28", "guest_moves_Å": 1.7, "film's_largest_move_Å": 1.7, "lesser_sites_passed": 1}], "film's_bonds_changed_at_the_end": {"broken": {"Te–O": 33, "Te–Te": 2}, "made": {"Te–O": 32}}}}, "cell 2": {"search": "269 pulls (85 of them drawing together atoms of the film that had lost a bond) and 10 bands met 242 sites and 11 converged saddles, in 19,256 force calls, of which the last 8,487 gained little or nothing.", "barrier_eV": {"r²SCAN": 4.34, "r²SCAN+rVV10": 4.34, "PBEsol": 4.17, "HSE06": 4.55, "DD-PBE0": 4.47}, "r²SCAN": {"lowest_site": {"film's_bonds_changed": {"broken": {"Te–O": 9}, "made": {"Te–O": 7}}, "neighbours_Å": "O 1.87, O 1.88, O 1.96, O 2.03, O 2.13, O 2.20", "guest's_Bader_charge_e": 3.0, "cell's_moment_μB": 0, "film's_strain_energy_eV": 10.12, "atoms_within_3.6_Å_of_the_guest_xyz": "O -1.56 0.54 0.89; O 1.31 0.83 1.06; O 0.43 -1.78 0.70; O -0.24 1.56 -1.26; O 1.10 -0.48 -1.76; O -1.55 -1.11 -1.09; Te -3.03 -0.68 -0.02; O -2.48 -1.93 1.31; Te 1.09 1.01 -3.08; Te -1.73 2.88 -1.14; Te 0.19 -2.30 -2.73"}, "highest_top": {"distance_from_the_lowest_site_Å": 2.1, "film's_bonds_changed_since_then": {"broken": {"Te–O": 12, "Te–Te": 1}, "made": {"Te–O": 9}}, "neighbours_Å": "O 1.77, O 1.86, O 1.92, O 2.00", "guest's_Bader_charge_e": 2.73, "cell's_moment_μB": 0, "film's_strain_energy_eV": 11.12, "atoms_within_3.6_Å_of_the_guest_xyz": "O 0.03 1.77 0.02; O -1.50 -0.31 1.07; O 1.02 -0.11 1.63; O 1.55 -1.04 -0.72; Te 1.68 1.64 -1.96; O -0.17 -1.43 -2.98; Te 1.87 -1.79 2.07; Te -2.41 -2.05 1.27; O -3.29 -1.19 -0.23"}, "hops": [{"top_eV": 3.42, "top_is": "the highest point of a pull or a band, as no saddle converged", "neighbours_at_the_top_Å": "O 1.78, O 1.99, O 2.03, O 2.11, O 2.13, O 2.19", "next_site_eV": 1.44, "neighbours_there_Å": "O 1.78, O 1.99, O 2.03, O 2.11, O 2.12, O 2.18", "guest_moves_Å": 1.2, "film's_largest_move_Å": 1.8}, {"top_eV": 3.33, "top_is": "the highest point of a pull or a band, as no saddle converged", "neighbours_at_the_top_Å": "O 1.78, O 1.90, O 1.96, O 2.02, O 2.15, Te 3.02", "next_site_eV": 1.48, "neighbours_there_Å": "O 1.77, O 1.96, O 2.06, O 2.13, O 2.13, O 2.13", "guest_moves_Å": 0.2, "film's_largest_move_Å": 2.2}, {"top_eV": 4.34, "top_is": "the highest point of a pull or a band, as no saddle converged", "neighbours_at_the_top_Å": "O 1.77, O 1.86, O 1.92, O 2.00", "next_site_eV": 0.32, "neighbours_there_Å": "O 1.77, O 1.93, O 1.95, O 2.07, O 2.08, O 2.39", "guest_moves_Å": 3.7, "film's_largest_move_Å": 3.0, "lesser_sites_passed": 3}, {"top_eV": 4.24, "top_is": "the highest point of a pull or a band, as no saddle converged", "neighbours_at_the_top_Å": "O 1.75, O 1.90, O 1.95, O 2.38, O 2.43, O 2.75, Te 3.13", "next_site_eV": 1.89, "neighbours_there_Å": "O 1.82, O 1.94, O 1.97, O 2.06, O 2.13, O 2.15", "guest_moves_Å": 2.3, "film's_largest_move_Å": 2.3, "lesser_sites_passed": 3}, {"top_eV": 3.79, "neighbours_at_the_top_Å": "O 1.74, O 1.93, O 1.96, O 1.98, O 2.33", "next_site_eV": 2.64, "neighbours_there_Å": "O 1.79, O 1.98, O 2.02, O 2.03, O 2.05, O 2.23, Te 3.23", "guest_moves_Å": 3.4, "film's_largest_move_Å": 3.6, "lesser_sites_passed": 5}, {"top_eV": 4.28, "top_is": "the highest point of a pull or a band, as no saddle converged", "neighbours_at_the_top_Å": "O 1.79, O 1.93, O 1.93, O 2.00, O 2.19, O 2.20", "next_site_eV": 2.4, "neighbours_there_Å": "O 1.84, O 1.88, O 1.94, O 2.06, O 2.15, O 2.33", "guest_moves_Å": 1.7, "film's_largest_move_Å": 2.3, "lesser_sites_passed": 1}], "film's_bonds_changed_at_the_end": {"broken": {"Te–O": 27, "Te–Te": 1}, "made": {"Te–O": 28}}, "lasting_change_in_the_film_eV": 0.04}}}, "doubts": ["Some of these results are doubtful; see the notes after them."], "notes_on_the_results": {"doubts": ["The highest top in cell 1 is the highest point of a pull or a band, as no saddle converged, so it's rough.", "The highest top in cell 2 is the highest point of a pull or a band, as no saddle converged, so it's rough."]}, "run_times": ["further relaxations at one charge, in r²SCAN at the searches' cutoff, in our DFT code, 2 runs (103 atoms): 108 to 130 s each on one H100.", "a stretch of the search for hops, in r²SCAN at the searches' cutoff, in our DFT code, 5 runs (103 atoms): 328 to 1,797 s each on one H100.", "searches for saddles and their ends with a learned potential, and not DFT, 4 runs (103 atoms): 898 to 1,082 s each on one shared H100.", "bands that could complete a lower chain, in r²SCAN at the searches' cutoff, in our DFT code (103 atoms): 30 s on one H100.", "single points in r²SCAN, with the search for lower states, in our DFT code, 8 runs (102 to 103 atoms): 123 to 1,739 s each on 8 vCPUs (AMD EPYC 9755).", "single points in r²SCAN, then r²SCAN+rVV10, then PBEsol, with the search for lower states, in our DFT code, 5 runs (103 atoms): 245 to 351 s each on 8 vCPUs (AMD EPYC 9755).", "single points in HSE06, then DD-PBE0, with the search for lower states, in our DFT code, 5 runs (103 atoms): 31 to 49 s each on one H100.", "relaxations of the film with the guest taken out, in r²SCAN at the searches' cutoff, in our DFT code, 2 runs (102 atoms): 1,347 to 1,508 s each on 4 vCPUs (AMD EPYC 9755)."]}